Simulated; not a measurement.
{"formula": "MgMnCrS4", "space_group": "C2/c", "property": "electronic permittivity and Born charges", "method": {"name": "HSE06 perturbation theory, with the ions held, on the structure from r²SCAN, in its magnetic order", "program": "dft", "known_error": "In our tests of HSE06 on 15 magnetic insulators, beside four in which it gave no value or didn't finish, the electronic permittivity was typically 6% from the measured one, and no crystal's mean error was much over 10%, except in two compounds of Eu, whose values were 20 and 51% too high."}, "notes": ["The indices and the reflectance, at normal incidence, hold well below the gap and above the vibrations, and the polarisability is by Clausius and Mossotti's relation. A single permittivity is a mean over directions, and the single index and the reflectance follow from the mean electronic permittivity. The principal indices are listed lowest first, and the birefringence is their spread.", "Tensors have x along a and y in the plane of a and b, and a Born tensor is that of the atom at its site's listed position, with a row for each direction of the field. An element's sites are numbered in the structure's order.", "The structure's stability wasn't tested in HSE06.", "The remaining notes are on the crystal's structure and ground state.", "r²SCAN can choose the wrong magnetic order, or give one to a crystal that really has none."], "caution": "Some of these results are doubtful; see the notes after them.", "values": {"electronic_permittivity": 7.79, "refractive_index": 2.79, "principal_refractive_indices": [2.719, 2.777, 2.875], "birefringence": 0.156, "reflectance_below_the_gap": 0.223, "electronic_polarisability_Å3_per_formula_unit": 22.1, "electronic_permittivity_tensor": [[8.22, 0, 0.19], [0, 7.71, 0], [0.19, 0, 7.43]], "born_charges_e": [{"site": "Mg", "mean": 2.26, "tensor": [[2.43, 0, -0.3], [0, 2.27, 0], [0.17, 0, 2.06]]}, {"site": "Mn", "mean": 2.36, "tensor": [[2.49, 0.9, 0.98], [1.02, 2.3, 0.63], [0.39, 0.64, 2.3]]}, {"site": "Cr", "mean": 2.2, "tensor": [[2.14, 1.55, -0.91], [1.09, 2.11, -0.76], [-0.73, -0.27, 2.35]]}, {"site": "S1", "mean": -1.77, "tensor": [[-2.04, -0.18, 0.06], [-0.19, -1.76, 0], [0, 0.04, -1.5]]}, {"site": "S2", "mean": -1.64, "tensor": [[-1.5, -0.13, 0.06], [-0.14, -1.57, 0.02], [0.09, 0.02, -1.85]]}]}, "structure": {"cell": {"a": 9.916, "b": 10.181, "c": 7.207, "beta": 132.79}, "sites": [["Mg", "4e", 0, 0.378, 0.25], ["Mn", "4c", 0.25, 0.25, 0], ["Cr", "4a", 0, 0, 0], ["S", "8f", 0.0087, 0.2366, 0.99], ["S", "8f", 0.224, 0.0123, 0.9604]], "relaxed_in": "r²SCAN", "starting_structure": "a calculated one from the Materials Project"}, "ground_state": {"method": "r²SCAN", "program": "dft", "energy_above_hull_meV_per_atom": 46, "magnetic_order": "antiferromagnetic"}, "notes_on_the_results": {"notes": ["Where the gap without exact exchange is narrow or closed, as it is here, HSE06's electronic permittivity can be far off.", "The remaining notes are on the crystal's structure and ground state.", "The crystal's relaxation began in space group Imma with 14 atoms in the primitive cell, and didn't keep that symmetry.", "Against the structure on which the magnetic orders were first compared, the lowest one's relaxation strains the crystal by up to 4.0% and shifts atoms by up to 0.11 Å.", "Calculated moments can open a gap as narrow as this crystal's in one that is really a metal, as r²SCAN's do in TaSe₂, though a real gap may also be wider."]}, "run_times": {"this_property": ["HSE06 single point (14 atoms, 3×3×3 k-mesh, spin-polarised): 29 s on 16 vCPUs (AMD EPYC).", "HSE06 DFPT permittivity and Born charges with their ground state (14 atoms, 3×3×3 k-mesh, 6×6×6 k-mesh for the field's response in a reduced basis, 2×2×2 k-mesh for the exact exchange in that response, spin-polarised): 59 min on 32 vCPUs (Intel Xeon).", "Together these used 32 vCPU-hours."]}}